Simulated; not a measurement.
{"formula": "GaAlO3", "space_group": "Pna2_1", "property": "point defect", "of": {"defect": "F on O's site", "site": ["O", "4a", 0.1491, 0.8308, 0.8223]}, "method": {"name": "HSE06 supercell at one k-point, with the atoms held where r²SCAN left them after a search in PBEsol, and corrected for its size", "program": "VASP 6.6.1, with our DFT code for the band gap and the permittivities, and pydefect 0.10.1 for the correction"}, "notes": ["Only the nearest neighbours are listed, so longer bonds may be left out.", "The remaining notes are on the crystal's structure and ground state.", "The gap in r²SCAN is typically 20 to 30% too narrow, by our tests."], "caution": "Some of these results are doubtful; see the notes after them.", "structure": {"cell": {"a": 4.94, "b": 8.513, "c": 9.063}, "sites": [["Ga", "4a", 0.1811, 0.1495, 0], ["Ga", "4a", 0.1848, 0.8421, 0.1862], ["Al", "4a", 0.1787, 0.4659, 0.2016], ["Al", "4a", 0.1888, 0.1576, 0.4093], ["O", "4a", 0.0175, 0.6793, 0.0592], ["O", "4a", 0.0301, 0.3359, 0.0597], ["O", "4a", 0.0372, 0.0126, 0.5605], ["O", "4a", 0.1491, 0.8308, 0.8223], ["O", "4a", 0.1511, 0.5073, 0.7909], ["O", "4a", 0.1685, 0.155, 0.7954]], "relaxed_in": "r²SCAN", "starting_structure": "a calculated one from the Materials Project"}, "values": {"host_band_gap_eV": 5.28, "stable_charges": [1, 0], "transition_levels": [{"charges": "+1/0", "above_valence_band_eV": 5.26, "below_conduction_band_eV": 0.02, "kind": "shallow donor"}]}, "ground_state": {"method": "r²SCAN", "program": "our DFT code", "energy_above_hull_meV_per_atom": 30, "magnetic_order": "none"}, "notes_on_the_results": {"notes": ["Charges from +1 to −1 were calculated, in a supercell of 80 atoms whose images lie 9.8 Å apart. There, at one mean-value k-point, away from Γ, VASP relaxed 13 defect structures with PBEsol, and then, with r²SCAN, the best at each charge that the defect held. A relaxation stops, often at its first step in the second functional, once it is predicted to gain under 4 meV more in the first or 8 meV in the second, and that gain is counted. One that runs out of steps may have up to 50 meV left. The size correction (after Kumagai and Oba) uses a static permittivity of 13.6 to 15.5 by axis. Of three sites it is on the one that is lowest at a charge of +1, by 0.37 and 0.94 eV in PBEsol. Its other charges were started only there, and on another site its levels may differ. Of the six sites that O has, only three were calculated.", "VASP then ran HSE06 on two of the defect's structures and on the perfect cell, with the atoms held. Those are the states that were stable in r²SCAN or might become so, and the hybrid hasn't tested any other charge. The valence-band top is the perfect cell's highest level, moved by r²SCAN's step from its k-point to the true top, and the gap of 5.3 eV is HSE06's by our DFT code.", "As the Fermi level rises through the gap, the defect's charge goes from +1 to 0. (+1/0) is shallow: no deeper state of its electron was found, and a hydrogen-like model with a calculated band mass of 0.35 free-electron masses binds it by roughly 0.023 eV. No negative state was found to be stable in the gap.", "Counting from the valence-band top, the study from r²SCAN's energies, in the same gap, has (+1/0) shallow, about 0.023 eV from the conduction-band bottom by a hydrogen-like model.", "At a charge of +1, it has 3 Al at 1.97 to 2.05 Å, where O had 3 Al at 1.80 to 1.85 Å.", "In HSE06 some of the charge is in a band at a charge of 0, so that state is left out.", "At a charge of −1 the extra electrons spread widely from each of the search's usual starting structures that settled in PBEsol, whose conduction band lies too low. So four distorted starting structures were relaxed again at a k-point where that band lies 0.74 eV higher. The lowest structure that kept those electrons localised was relaxed in r²SCAN at the usual k-point, and kept them there too.", "These further numbers aren't settled. A state at a charge of 0 isn't counted, since some of the charge is in a band. If it is counted, then by HSE06's own states, at +1 and 0, (+1/0) lies 0.47 eV inside the conduction band. The energy of so spread an electron depends on the cell. At its one k-point, the perfect crystal's lowest empty level lies 0.79 eV above the conduction-band bottom, and the electron gains up to 0.17 eV by exchange with itself.", "A shallow level's depth isn't the hybrid's own, since the model takes its mass and permittivity from the study in r²SCAN. HSE06 often makes so wide a gap too narrow, by a few tenths of an eV or, in the widest, by over 2 eV, so levels may lie further from one edge or both than is given, and one just inside the true gap may be missed.", "Another form of this crystal is 3 meV per atom lower, so this one may be unstable to a distortion that this supercell can't hold."], "on_the_method": {"known_error": "Twenty donors' levels were 0.13 eV from measured ones on average, but the eight deeper than 0.1 eV were 0.3 off and the worst 1.2."}}, "run_times": {"this_property": ["Our DFT code, r²SCAN single point (40 atoms, 24 k-points): 20 s on 4 vCPUs (AMD EPYC).", "Our DFT code, HSE06 single point with band energies (40 atoms, 16 k-points, bands at 1 k-point): 2.2 min on 16 vCPUs (AMD EPYC).", "Our DFT code, r²SCAN single point with band energies (40 atoms, 54 k-points, bands at 4 k-points): 14 s on 16 vCPUs (AMD EPYC).", "Our DFT code, r²SCAN DFPT Γ-point phonons, permittivity and Born charges with their ground state (40 atoms, 24 k-points, further k-points of its own for the field's response): 2.5 min on 16 vCPUs (AMD EPYC).", "pydefect, finite-size charge corrections, 22 runs: 2 to 3 s each on 4 vCPUs, summing to 52 s.", "Its runs, timed or not, include those on the perfect crystal, and the semilocal search for the defect's structures."]}}